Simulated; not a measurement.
{"formula": "Na3Pb2NpSe6", "space_group": "C2/m", "property": "relaxed structure and formation energy", "method": {"name": "r²SCAN+rVV10", "program": "dft", "known_error": "On compounds of Pa to Cm in our tests, with or without rVV10, it missed over 50 measured formation enthalpies by 0.07 to 0.08 eV per atom and 147 volumes by 2.2% on average. Its competing phases and elements may have used any of our builds."}, "notes": ["A learned potential took the relaxation's first steps, and DFT finished it. No distortion of lower symmetry was looked for, except any that an order of spins or orbitals brings, so the crystal may be unstable against one.", "In our tests the cohesive energies of Th to Cm missed by up to 1 eV per atom.", "Without spin–orbit coupling, which lowers free atoms of Tl, Pb, Bi and Po, the cohesive energy is too high.", "The states at the Fermi level are averaged over about 0.1 eV.", "A label such as Na1 counts that element's sites, in the structure's order.", "The formation energy is relative to bcc Na, fcc Pb, α-Np and trigonal Se.", "Our list of phases has no other structure of this formula, so none was compared.", "A partly filled 5f shell has several states in r²SCAN, and a calculation can end in one that is up to 0.1 eV per atom above the lowest, with another gap and another ranking of the magnetic orders.", "The moments on neptunium are the spins alone, without the orbital moment, which opposes the spin and is usually as large or larger. The real moments on neptunium, and their order, may be quite different, or they may vanish.", "Neptunium has no stable isotope, so this crystal is radioactive.", "r²SCAN+rVV10 can give a metal moments that are too large, or that the real one lacks, and can choose the wrong order."], "caution": "Some of these results are doubtful; see the notes after them.", "values": {"formation_energy_eV_per_atom": -1.154, "energy_above_hull_meV_per_atom": 15, "cohesive_energy_eV_per_atom": 3.72, "band_gap_eV": 0.0, "states_at_fermi_level_per_eV_per_atom": 0.32, "unenhanced_sommerfeld_coefficient_mJ_per_K2_per_mol_of_atoms": 0.76, "density_g_per_cm3": 6.24, "volume_Å3_per_atom": 26.48, "magnetic_order": "ferromagnetic", "kind_of_order_is_decided_in_this_method": false, "net_moment_μB_per_formula_unit": 2.43, "formation_energy_with_spin_orbit_eV_per_atom": -1.117, "band_gap_with_spin_orbit_eV": 0.0, "states_at_fermi_level_with_spin_orbit_per_eV_per_atom": 0.33, "dimensions_of_bonding": 3, "is_polar": false, "nearest_neighbours_Å": {"Np–Se": 2.82, "Na–Se": 2.97, "Pb–Se": 2.99}, "neighbours": {"Na1": "6 Se (4 at 2.97 and 2 at 3.16 Å) [NaSe₆ octahedron, angles 84 to 96°]", "Na2": "6 Se (2 at 2.98, 2 at 3.03 and 2 at 3.06 Å) [NaSe₆ octahedron, angles 83 to 94°]", "Pb": "6 Se (2 at 2.99 and 4 at 3.01 Å) [PbSe₆ octahedron, angles 83 to 94°]", "Np": "6 Se at 2.82 Å [NpSe₆ octahedron]", "Se1": "1 Np at 2.82 Å, 2 Pb at 2.99 Å and 3 Na (2 at 3.03 and 1 at 3.16 Å)", "Se2": "1 Np at 2.82 Å, 3 Na (1 at 2.97, 1 at 2.98 and 1 at 3.06 Å) and 2 Pb at 3.01 Å"}, "lowest_mixture_of_other_formulas": [{"formula": "Na2NpSe3", "space_group": "C2/m", "share_of_atoms": 0.5, "formation_energy_eV_per_atom": -1.562, "structure_is_from": "Alexandria"}, {"formula": "PbSe", "space_group": "Fm-3m", "share_of_atoms": 0.333, "formation_energy_eV_per_atom": -0.669, "structure_is_from": "the Materials Project"}, {"formula": "Na2Se2", "space_group": "P6_3/mmc", "share_of_atoms": 0.167, "formation_energy_eV_per_atom": -0.987, "structure_is_from": "the Materials Project"}], "energy_above_that_mixture_meV_per_atom": 15}, "structure": {"cell": {"a": 7.336, "b": 12.675, "c": 7.264, "beta": 109.79}, "sites": [["Na", "2a", 0, 0, 0], ["Na", "4g", 0, 0.3254, 0], ["Pb", "4h", 0, 0.1653, 0.5], ["Np", "2d", 0, 0.5, 0.5], ["Se", "4i", 0.2679, 0, 0.7395], ["Se", "8j", 0.2368, 0.3428, 0.7401]], "relaxed_in": "r²SCAN+rVV10", "before_relaxation": {"source": "a calculated one from the Alexandria database", "space_group": "C2/m", "cell": {"a": 7.471, "b": 12.945, "c": 7.327, "beta": 110.12}, "sites": [["Na", "2a", 0, 0, 0], ["Na", "4g", 0, 0.326, 0], ["Pb", "4h", 0, 0.1658, 0.5], ["Np", "2d", 0, 0.5, 0.5], ["Se", "4i", 0.2755, 0, 0.7321], ["Se", "8j", 0.2314, 0.3474, 0.736]]}}, "notes_on_the_results": {"notes": ["The values with spin–orbit coupling rest on a further run, with no atom moved and the spins started along c. All the others leave it out. With Pa to Cm we haven't tested the coupling's effect on the formation energy against measurement, and it can differ much between functionals and between programs. The coupling's change in the states at the Fermi level is only rough, above all near a band's edge, since its tetrahedra aren't corrected for the bands' curvature.", "The hull is built from a list of measured and predicted phases of these elements, in the same method. Most of those were relaxed by a learned potential and then loosely by DFT, which in a few left the potential's cell as it was. Where a further search of such a phase's structure and magnetic order ended lower and lowers the hull, that result counts.", "Through its 6 Se, each Na shares edges with 6 Na, 4 Pb and 2 Np, and corners with 4 Pb and 2 Np. Through its 6 Se, Pb shares edges with 6 Na, 3 Pb and 3 Np, and corners with 6 Na. Through its 6 Se, Np shares edges with 6 Na and 6 Pb, and corners with 6 Na.", "The magnetic order is undecided, since the states that were compared may fill their orbitals differently.", "Its Fermi level lies about 0.4 eV below a gap of about 0.7 eV, with 1 hole between them for every 12 atoms. r²SCAN puts the filled 5f levels of neptunium too high and the empty ones too low, which can close a gap, and then makes its magnetic order unreliable."]}, "run_times": {"relaxation_and_ground_state": ["The learned potential PET-OMat, first guess at the structure, which DFT may not use (12 atoms): 11 s on 4 vCPUs (AMD EPYC).", "r²SCAN+rVV10 single point (12 atoms, 30 k-points, spin-polarised): 2.3 min on 4 vCPUs (Intel Xeon).", "r²SCAN+rVV10 single point, 14 runs: from 26 s (12 atoms, 120 k-points, spin-polarised, light settings) to 7.5 min (12 atoms, 288 k-points, spin-polarised) on 16 vCPUs, summing to 37 min.", "r²SCAN+rVV10 single point, 2 runs (24 atoms, 144 k-points, spin-polarised): 11 to 20 min each on 32 vCPUs.", "r²SCAN+rVV10 relaxation, 2 runs (spin-polarised): 5.1 min (24 atoms, 60 k-points, 4 steps) and 8.6 min (12 atoms, 5×5×5 k-mesh, 8 steps) on 16 vCPUs.", "r²SCAN+rVV10 relaxation (24 atoms, 60 k-points, spin-polarised, 4 steps): 13 min on 32 vCPUs (Intel Xeon).", "r²SCAN+rVV10 single point with band energies, 2 runs (12 atoms, 288 k-points, spin-polarised): 10 min (bands at 41 k-points) and 12 min (bands at 241 k-points) on 16 vCPUs (Intel Xeon).", "r²SCAN+rVV10 single point with density of states (12 atoms, 4×4×4 k-mesh, 8×8×8 k-mesh for the density of states, spin-polarised): 3.9 min on 16 vCPUs (Intel Xeon).", "r²SCAN+rVV10+SOC single point with density of states (12 atoms, 4×4×4 k-mesh, 8×8×8 k-mesh for the density of states): 4.8 min on 16 vCPUs (AMD EPYC).", "Together these used 46 vCPU-hours."]}}